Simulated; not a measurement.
{"formula": "YPd4As2", "space_group": "P4_2/mnm", "property": "orbital make-up of the electronic states", "method": {"name": "r²SCAN, with Löwdin's projections of the states", "program": "our DFT code", "known_error": "In our tests on 61 crystals, our DFT code and VASP agreed within 0.05 eV on a centre and 1 point on a share nine times in ten, but another choice of orbitals often changes a share by 10 to 60% of itself, and typically moves a centre by 0.1 eV, or by 0.3 for an early metal's d and 0.7 for a metal's p."}, "notes": ["Our DFT code projects the states on free atoms' orbitals, made orthogonal by Löwdin's method, and our own script averages over energy, so counts and shares are approximate.", "A shell's centre is the mean energy of the middle 80% of its filled states, over all its element's atoms, and its marks are the means around their 10% and 90% points. Its count includes its share of the bonds, so a formally empty shell has one too.", "Energies are from the Fermi level, and states are counted down to −12 eV, or −17 for Y 4d, As 4s and As 4p. A shell may have gaps between its marks, so its centre is a mean and needn't be a level. Weight in a distant band can pull a mark far out, and the centre too.", "Densities of states are of both spins, and are converged to about 5%, except beside narrow peaks and in dips. Those at the Fermi level are averaged over about 0.1 eV, so beside a steep edge they take in its tail.", "The rest of the states lies in shells that aren't named, such as most elements' outer s, or in no orbital, as between the atoms. Most metals' empty p shells aren't projected on, so their neighbours' counts and shares take in part of that weight.", "The d shell of Y is wide enough to take in part of the neighbours' states, so its weight in the filled states and at the Fermi level can be too high."], "values": {"filled_shells": {"Y 4d": {"electrons_per_atom": 2.0, "centre_eV": -2.89, "lower_mark_eV": null, "upper_mark_eV": -0.4}, "Pd 4d": {"electrons_per_atom": 9.2, "centre_eV": -3.22, "lower_mark_eV": -5.4, "upper_mark_eV": -1.3}, "As 4s": {"electrons_per_atom": 1.6, "centre_eV": -12.05, "lower_mark_eV": -12.6, "upper_mark_eV": -6.0}, "As 4p": {"electrons_per_atom": 3.6, "centre_eV": -4.36, "lower_mark_eV": -6.3, "upper_mark_eV": -0.7}}, "states_at_the_fermi_level_per_eV_per_atom": 0.46, "mean_states_per_eV_per_atom_in_ranges_from_the_fermi_level": {"−1.5 to 0 eV": 0.63, "−0.3 to 0 eV": 0.47, "0 to 0.3 eV": 0.61, "0 to 1.5 eV": 0.37}, "shares_at_the_fermi_level_percent": {"Pd 4d": 47, "As 4p": 29, "Y 4d": 15, "As 4s": 2, "the rest": 6}, "states_at_the_fermi_level_per_eV_per_atom_of_its_element": {"Y 4d": 0.5, "Pd 4d": 0.38, "As 4s": 0.035, "As 4p": 0.48}}, "structure": {"cell": {"a": 7.696, "c": 4.043}, "sites": [["Y", "2a", 0, 0, 0], ["Pd", "8i", 0.1629, 0.5861, 0], ["As", "4f", 0.2785, 0.2785, 0]], "relaxed_in": "r²SCAN", "starting_structure": "a calculated one, made by putting other elements into a structure from the Materials Project or the Crystallography Open Database and relaxing it with the learned potential PET-OMat"}, "ground_state": {"method": "r²SCAN", "program": "our DFT code", "energy_above_hull_meV_per_atom": 9, "magnetic_order": "none"}, "notes_on_the_results": {"notes": ["Part of Y 4d lies far down, among the s bands, which pull its lower mark down to −8.5 eV, so that isn't given as a value.", "Within 1.5 eV of the Fermi level the density of states, per eV and atom and averaged over about 0.1 eV, is highest (1.00) at the lower end of that range. Within 1.5 eV of the Fermi level it is lowest (0.19) at +0.70 eV."]}, "run_times": {"this_property": ["Our DFT code, r²SCAN single point with density of states (14 atoms, 225 k-points, 1,296-point k-mesh for the density of states): 41 s on 16 vCPUs (AMD EPYC)."]}}